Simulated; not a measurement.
{"formula": "Zr(HPO4)2·H2O", "space_group": "P2_1/c", "property": "point defect", "of": {"defect": "Ta on Zr's site"}, "method": {"name": "r²SCAN+rVV10 supercell at one k-point, searched from several starting structures in PBEsol, corrected for its size, and set against HSE06's band edges", "program": "VASP 6.6.1, with our DFT code for the band edges and the permittivity, and pydefect 0.10.1 for the correction"}, "notes": ["Charges from +1 to −1 were calculated, in a supercell of 128 atoms whose images lie 10.3 Å apart. There, at one mean-value k-point, away from Γ, VASP relaxed twelve defect structures with PBEsol, and then, with r²SCAN+rVV10, the best at each charge that the defect held. A relaxation stops, often at its first step in the second functional, once it is predicted to gain under 4 meV more in the first or 8 meV in the second, and that gain is counted. One that runs out of steps may have up to 50 meV left. The size correction (after Kumagai and Oba) uses a static permittivity of 5.5 to 8.4 by axis.", "Only the nearest neighbours are listed, so longer bonds may be left out.", "The remaining notes are on the crystal's structure and ground state.", "The gap in r²SCAN+rVV10 is typically 20 to 30% too narrow, by our tests."], "caution": "Some of these results are doubtful; see the notes after them.", "structure": {"cell": {"a": 8.9, "b": 5.168, "c": 16.02, "beta": 111.43}, "sites": [["Zr", "4e", 0.24, 0.2455, 0.487], ["H", "4e", 0.1635, 0.0747, 0.2412], ["H", "4e", 0.2012, 0.6153, 0.2521], ["H", "4e", 0.3114, 0.7207, 0.831], ["H", "4e", 0.4251, 0.7374, 0.7307], ["P", "4e", -0.0044, 0.7452, 0.3827], ["P", "4e", 0.4718, 0.7393, 0.6067], ["O", "4e", 0.0504, 0.0251, 0.4017], ["O", "4e", 0.1025, 0.238, 0.2211], ["O", "4e", 0.1149, 0.1637, 0.0686], ["O", "4e", 0.1405, 0.5631, 0.406], ["O", "4e", 0.2642, 0.7258, 0.766], ["O", "4e", 0.3274, 0.5835, 0.0625], ["O", "4e", 0.3785, 0.1633, 0.4091], ["O", "4e", 0.4324, 0.038, 0.0723], ["O", "4e", 0.482, 0.2466, 0.7896]], "relaxed_in": "r²SCAN+rVV10", "starting_structure": "a calculated one from the Materials Project"}, "values": {"stable_charges": null, "transition_levels": null, "formation_energy_with_fermi_level_at_valence_band_top_eV": null, "formation_energy_with_fermi_level_in_mid_gap_eV": null}, "ground_state": {"method": "r²SCAN+rVV10", "program": "our DFT code", "energy_above_hull_meV_per_atom": 0, "magnetic_order": "none"}, "notes_on_the_results": {"notes": ["The perfect crystal gains by a distortion that a defect or a carrier set off in another calculation, so it is probably unstable at 0 K, and these numbers are for the undistorted form.", "The band edges are HSE06's, by our DFT code, 6.8 eV apart. Aligned by the mean electrostatic potential, HSE06's valence-band top lies 0.84 eV below r²SCAN+rVV10's, and its conduction-band bottom 0.43 eV above r²SCAN+rVV10's, whose gap is 5.56 eV with the supercell's settings. Unless it is said below, a deep level stays put while those edges move, so its depth changes by that edge's shift.", "The defect's levels aren't settled, since at a charge of −1 a run didn't finish or didn't settle.", "The study goes on without counting those runs of the defect, so none of the numbers below is settled. That leaves no calculated state at a charge of −1, though one there may be stable. It may lie far lower, so any formation energy below may be far too high, and any charge beyond those that were calculated is a guess. As the Fermi level rises through the gap, the defect's charge goes from +1 to 0. (+1/0) lies 4.95 eV above the valence-band top and 1.89 eV below the conduction-band bottom. A missing state could only deepen the donor level.", "At a charge of +1, it has 6 O at 1.97 Å, where Zr had 6 O at 2.06 to 2.09 Å. At a charge of 0, with one unpaired electron and 92% of the atoms' spin on one Ta, it has 6 O at 2.02 to 2.09 Å, where Zr had 6 O at 2.06 to 2.09 Å.", "Formation energy, not settled: 0.39 eV with the Fermi level in mid-gap (−3.03 eV at the valence-band top and 1.92 eV at the conduction-band bottom), under the conditions of growth that favour the defect most, with chemical potentials, counted from the elements at 0 K, of −6.93 eV for Ta and −8.67 eV for Zr, in equilibrium with H₂ gas at 1000 K and 1 bar, solid (H₃PO₄)₂·H₂O from the Materials Project, solid TaO(PO₄) from the Materials Project and solid ZrTa(PO₄)₃ (structure by analogy). Where the energy is below zero, the defect would form until it had moved the Fermi level.", "At a charge of 0 the defect can capture a hole from the valence-band top, which frees 4.95 eV. Its luminescence isn't settled, since its levels aren't, so these numbers are only for information. The atoms then move, by 2.7 amu^½ Å in mass-weighted distance, and give 1.16 eV to phonons, so the emission peaks at 3.79 eV. Of that relaxation, 0.39 eV is the correction for the cell's size, mostly for the ions' polarisation beyond it. The motion and its forces are only those within the cell. By the forces that set off that motion, the phonons' mean energy is 114 meV, and so the Huang–Rhys factor is 10. That makes the band 0.86 eV wide at half its height in the cold, and 0.87 eV at 300 K. The two states' parabolas cross 3.1 eV up, which is the classical barrier to capture without light. Any error in HSE06's gap passes into these energies.", "At a charge of −1 at least one starting structure didn't settle, or rearranged the whole cell, and is left out. Where Ta has a partly filled d or f shell, its levels are less sure, since r²SCAN misplaces such a shell.", "The remaining notes are on the crystal's structure and ground state.", "Learned potentials relaxed some other structures of this formula and put them higher, and DFT didn't calculate them, so one may still be lower."], "on_the_method": {"known_error": "Twenty donors' levels were 0.15 eV from measured ones on average, but the seven deeper than 0.1 eV were 0.4 off and the worst 1.4; formation energies were 0.5 eV off for Schottky and Frenkel pairs, nearly all in halides, and a like calculation of neutral oxygen vacancies was 0.8 eV off."}}, "run_times": {"this_property": ["Our DFT code, r²SCAN single point, 2 runs (64 atoms): 8 s (18 k-points) and 14 s (60 k-points) on 16 vCPUs (AMD EPYC).", "Our DFT code, r²SCAN single point with band energies, 3 runs (64 atoms): from 18 s (32 k-points, bands at 4 k-points) to 28 s (18 k-points, bands at 43 k-points) on 16 vCPUs, summing to 67 s.", "Our DFT code, HSE06 single point with band energies (64 atoms, 8 k-points, bands at 1 k-point): 7.8 min on 16 vCPUs (Intel Xeon).", "Our DFT code, r²SCAN DFPT Γ-point phonons, permittivity and Born charges with their ground state (64 atoms, 18 k-points, further k-points of its own for the field's response): 2.4 min on 16 vCPUs (AMD EPYC).", "pydefect, finite-size charge corrections, 10 runs: 2 to 3 s each on 4 vCPUs (AMD EPYC), summing to 22 s.", "Its runs, timed or not, include those on the perfect crystal, and any on an element, but not those behind its hull of competing phases."]}}